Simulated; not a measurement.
{"formula": "LaPd2In2", "space_group": "I4/mmm", "property": "relaxed structure and formation energy", "method": {"name": "r²SCAN", "program": "dft", "known_error": "On alloys and other crystals with few anions or none in our tests, it missed measured formation enthalpies by 0.05 eV per atom and volumes by 1.5% on average. Its competing phases and elements may have used any of our builds. Put on one zero, their energies agreed within 0.13 meV per atom in nine of ten, but about one magnetic run in fifty ended in another state."}, "notes": ["A learned potential took the relaxation's first steps, and DFT finished it. No distortion of lower symmetry was looked for, except any that an order of spins or orbitals brings, so the crystal may be unstable against one.", "The hull is built from a list of measured and predicted phases of these elements, in the same method. Most of those were relaxed by a learned potential and then loosely by DFT, which in a few left the potential's cell as it was.", "In our tests the cohesive energies of 22 transition metals missed by 0.4 eV per atom on average, and a compound carries its elements' errors in proportion.", "The states at the Fermi level are averaged over about 0.1 eV.", "The formation energy is relative to double hcp La, fcc Pd (ferromagnetic in r²SCAN, unlike the real metal; the moments lower that metal by about 10 meV per Pd atom) and tetragonal In."], "caution": "Some of these results are doubtful; see the notes after them.", "structure": {"cell": {"a": 4.388, "c": 11.821}, "sites": [["La", "2a", 0, 0, 0], ["Pd", "4e", 0, 0, 0.3877], ["In", "4d", 0, 0.5, 0.25]], "relaxed_in": "r²SCAN", "before_relaxation": {"source": "a calculated one from the Alexandria database", "space_group": "I4/mmm", "cell": {"a": 4.372, "c": 12.111}, "sites": [["La", "2a", 0, 0, 0], ["Pd", "4e", 0, 0, 0.3899], ["In", "4d", 0, 0.5, 0.25]]}}, "values": {"formation_energy_eV_per_atom": -0.722, "energy_above_hull_meV_per_atom": 76, "cohesive_energy_eV_per_atom": 4.11, "band_gap_eV": 0.0, "states_at_fermi_level_per_eV_per_atom": 0.67, "unenhanced_sommerfeld_coefficient_mJ_per_K2_per_mol_of_atoms": 1.58, "density_g_per_cm3": 8.48, "volume_Å3_per_atom": 22.76, "magnetic_order": "none", "dimensions_of_bonding": 3, "is_polar": false, "nearest_neighbours_Å": {"Pd–Pd": 2.66, "Pd–In": 2.73, "La–Pd": 3.37}, "neighbours": {"La": "8 Pd at 3.37 Å and 8 In at 3.68 Å", "Pd": "1 Pd at 2.66 Å, 4 In at 2.73 Å and 4 La at 3.37 Å", "In": "4 Pd at 2.73 Å, 4 In at 3.10 Å and 4 La at 3.68 Å [distorted cuboctahedron]"}, "lowest_mixture_of_other_formulas": [{"formula": "La2Pd3In4", "space_group": "Pnma", "share_of_atoms": 0.6, "formation_energy_eV_per_atom": -0.801, "structure_is_from": "OQMD"}, {"formula": "LaPd3In2", "space_group": "Pnma", "share_of_atoms": 0.4, "formation_energy_eV_per_atom": -0.795, "structure_is_by_analogy": true}], "energy_above_that_mixture_meV_per_atom": 76}, "notes_on_the_results": {"notes": ["Another structure of this formula, one from Alexandria in space group P2_1/m, lies 47 meV per atom below the crystal. That structure has a formation energy of −0.770 eV per atom and 23.0 Å³ per atom, and is listed with 10 atoms in its primitive cell. On its own mesh of k-points, that structure's gap is zero in r²SCAN.", "No lower state came from starting with parallel or opposed spins."]}, "run_times": {"relaxation_and_ground_state": ["The learned potential PET-MAD, first guess at the structure, which DFT may not use (5 atoms): 9 s on 4 vCPUs (AMD EPYC).", "r²SCAN single point, 14 runs: from 8 s (5 atoms, 256 k-points, light settings) to 29 s (10 atoms, 128 k-points, spin-polarised, light settings) on 4 vCPUs (Intel Xeon), summing to 3.5 min.", "r²SCAN single point (10 atoms, 144 k-points, spin-polarised, light settings): 18 s on 16 vCPUs (Intel Xeon).", "r²SCAN relaxation (5 atoms, 400 k-points, 6 steps): 27 s on 4 vCPUs (Intel Xeon).", "r²SCAN relaxation (5 atoms, 864 k-points, 5 steps): 9 s on 16 vCPUs (Intel Xeon).", "r²SCAN single point with band energies (5 atoms, 400 k-points, bands at 184 k-points): 28 s on 4 vCPUs (Intel Xeon).", "Together these used 26 vCPU-minutes."]}}